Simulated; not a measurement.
{"formula": "CsNaGe2Br6", "space_group": "C2/c", "property": "orbital make-up of the electronic states", "method": {"name": "r²SCAN+rVV10, with Löwdin's projections of the states", "program": "our DFT code", "known_error": "In our tests on 61 crystals, our DFT code and VASP agreed within 0.05 eV on a centre and 1 point on a share nine times in ten, but another choice of orbitals often changes a share by 10 to 60% of itself, and typically moves a centre by 0.1 eV, or by 0.3 for an early metal's d and 0.7 for a metal's p."}, "notes": ["Our DFT code projects the states on free atoms' orbitals, made orthogonal by Löwdin's method, and our own script averages over energy, so counts and shares are approximate.", "A shell's centre is the mean energy of the middle 80% of its filled states, over all its element's atoms, and its marks are the means around their 10% and 90% points. Its count includes its share of the bonds, so a formally empty shell has one too.", "Energies are from the valence-band top, and states are counted down to −17 eV. A shell may have gaps between its marks, so its centre is a mean and needn't be a level. Weight in a distant band can pull a mark far out, and the centre too.", "The shares of the highest filled and the lowest empty state are means over any states that are degenerate with them. Those within 0.3 eV can differ, since a flatter band nearby can outweigh that state.", "The rest of the states lies in shells that aren't named, such as most elements' outer s, or in no orbital, as between the atoms. Most metals' empty p shells aren't projected on, so their neighbours' counts and shares take in part of that weight.", "The empty d shell of Cs isn't projected on, so the other atoms' shares take in part of that weight.", "These states are calculated without spin–orbit coupling, which would split Br 4p and Cs 5p.", "The remaining notes are on the crystal's structure and ground state.", "The gap of a halide in r²SCAN+rVV10 is typically 25 to 35% too narrow, by our tests."], "caution": "The crystal's structure or ground state is in some doubt; see the notes after the results.", "structure": {"cell": {"a": 8.981, "b": 17.511, "c": 11.132, "beta": 128.18}, "sites": [["Cs", "4e", 0, 0.0837, 0.25], ["Na", "4e", 0, 0.794, 0.25], ["Ge", "8f", 0.0461, 0.385, 0.1274], ["Br", "8f", 0.1291, 0.0812, 0.645], ["Br", "8f", 0.124, 0.2462, 0.1214], ["Br", "8f", 0.0867, 0.5764, 0.4374]], "relaxed_in": "r²SCAN+rVV10", "starting_structure": "a calculated one from the Alexandria database"}, "values": {"filled_shells": {"Cs 5p": {"electrons_per_atom": 6.0, "centre_eV": -7.38, "lower_mark_eV": -7.5, "upper_mark_eV": -7.1}, "Ge 4s": {"electrons_per_atom": 1.8, "centre_eV": -5.98, "lower_mark_eV": -10.4, "upper_mark_eV": -0.3}, "Ge 4p": {"electrons_per_atom": 1.9, "centre_eV": null, "lower_mark_eV": null, "upper_mark_eV": -0.5}, "Br 4p": {"electrons_per_atom": 5.4, "centre_eV": -1.91, "lower_mark_eV": -3.8, "upper_mark_eV": -0.7}}, "shares_within_0.3_eV_of_the_valence_band_top_percent": {"Br 4p": 60, "Ge 4s": 24, "Ge 4p": 15, "the rest": 1}, "shares_within_0.3_eV_of_the_conduction_band_bottom_percent": {"Ge 4p": 55, "Br 4p": 25, "Ge 4s": 7, "the rest": 12}, "shares_of_the_highest_filled_state_percent": {"Br 4p": 56, "Ge 4s": 25, "Ge 4p": 18, "the rest": 1}, "shares_of_the_lowest_empty_state_percent": {"Ge 4p": 53, "Br 4p": 25, "Ge 4s": 10, "the rest": 12}}, "ground_state": {"method": "r²SCAN+rVV10", "program": "our DFT code", "energy_above_hull_meV_per_atom": 58, "magnetic_order": "none"}, "notes_on_the_results": {"notes": ["Part of Ge 4p lies far down, among the s bands, which pull its lower mark down to −13.4 eV, and can pull its centre too, which comes out at −3.65 eV, so neither is given as a value.", "The highest energy at which Cs 5p holds most of the states is −7.15 eV, and the next band begins 0.05 eV above that.", "The remaining notes are on the crystal's structure and ground state.", "The crystal's relaxation moved far from the starting structure."]}, "run_times": {"this_property": ["Our DFT code, r²SCAN+rVV10 single point with density of states (20 atoms, 48 k-points, 7×7×7 k-mesh for the density of states): 2.0 min on 16 vCPUs (Intel Xeon)."]}}